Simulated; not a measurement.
{"formula": "W2SeS3", "space_group": "Pm", "property": "Bader charges", "method": {"name": "r²SCAN+rVV10, with Bader's analysis of the density", "program": "our DFT code", "known_error": "In our tests on over 100 crystals, our DFT code's and VASP's mean charges of an element differed by 0.01 e in the median, and by about 0.3 e at most, in perchlorates, where our DFT code's match a calculation with all the electrons."}, "notes": ["A Bader charge is not an oxidation state: in a salt it's usually smaller, and in an alloy it also counts how the atoms share the space.", "Our own script averages the atoms' charges, and gives any maximum of the density on a bond between two like atoms of a non-metal or metalloid to those atoms.", "The values leave out spin–orbit coupling.", "The remaining notes are on the crystal's structure and ground state.", "The gap in r²SCAN+rVV10 is typically 20 to 30% too narrow, by our tests.", "With spin–orbit coupling a gap in r²SCAN+rVV10 is usually too narrow, so it needn't be nearer the real one than the gap without."], "caution": "The crystal's structure or ground state is in some doubt; see the notes after the results.", "values": {"mean_charges_e": {"W": 1.38, "Se": -0.52, "S": -0.75}, "mean_basin_volumes_Å3": {"W": 13.1, "Se": 23.0, "S": 21.2}}, "structure": {"cell": {"a": 5.544, "b": 3.204, "c": 7.343, "beta": 120.31}, "sites": [["W", "1a", 0, 0, 0], ["W", "1b", 0.4943, 0.5, 0.9994], ["Se", "1a", 0.8442, 0, 0.2696], ["S", "1a", 0.5032, 0, 0.758], ["S", "1b", -0.0016, 0.5, 0.7539], ["S", "1b", 0.3274, 0.5, 0.2443]], "relaxed_in": "r²SCAN+rVV10", "starting_structure": "a calculated one from the Open Quantum Materials Database"}, "ground_state": {"method": "r²SCAN+rVV10", "program": "our DFT code", "energy_above_hull_meV_per_atom": 3, "magnetic_order": "none"}, "notes_on_the_results": {"notes": ["The remaining notes are on the crystal's structure and ground state.", "The crystal's relaxation moved far from the starting structure."]}, "run_times": {"this_property": ["Our DFT code, r²SCAN+rVV10 single point with Bader charges (6 atoms, 320 k-points): 21 s on 4 vCPUs (AMD EPYC)."]}}